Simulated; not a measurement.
{"formula": "KVO2(SO4)", "space_group": "P2_12_12_1", "property": "relaxed structure and formation energy", "method": {"name": "r²SCAN", "program": "dft", "known_error": "On oxides and halides in our tests, it missed measured formation enthalpies by 0.07 eV per atom and volumes by 1% on average. Its competing phases and elements may have used any of our builds. Put on one zero, their energies agreed within 0.13 meV per atom in nine of ten, but about one magnetic run in fifty ended in another state."}, "notes": ["A learned potential took the relaxation's first steps, and DFT finished it. No distortion of lower symmetry was looked for, except any that an order of spins or orbitals brings, so the crystal may be unstable against one.", "The hull is built from a list of measured and predicted phases of these elements, in the same method. Most of those were relaxed by a learned potential and then loosely by DFT, which in a few left the potential's cell as it was.", "In our tests the cohesive energies of 22 transition metals missed by 0.4 eV per atom on average, and a compound carries its elements' errors in proportion.", "A label such as O1 counts that element's sites, in the structure's order.", "The formation energy is relative to bcc K, bcc V, orthorhombic S₈ and O₂ molecules.", "Our list of phases has no other structure of this formula, so none was compared.", "In our tests on thirteen oxides of pentavalent V, the gap in r²SCAN was from 13% narrower than the measured one to 30% wider, and more often wider."], "values": {"formation_energy_eV_per_atom": -2.084, "energy_above_hull_meV_per_atom": 0, "cohesive_energy_eV_per_atom": 4.92, "band_gap_eV": 2.04, "gap_is_direct": true, "least_direct_gap_eV": 2.04, "density_g_per_cm3": 2.89, "volume_Å3_per_atom": 13.94, "magnetic_order": "none", "dimensions_of_bonding": 3, "is_polar": false, "nearest_neighbours_Å": {"S–O": 1.44, "V–O": 1.59, "K–O": 2.71}, "neighbours": {"K": "10 O at 2.71 to 3.34 Å [1 more O at 3.67 Å]", "V": "6 O (3 at 1.59 to 1.80, 2 at 2.03 to 2.08 and 1 at 2.44 Å) [VO₆ octahedron, uneven bonds, angles 68 to 104°]", "S": "4 O at 1.44 to 1.53 Å", "O1": "1 V at 1.59 Å and 2 K at 2.89 and 3.34 Å", "O2": "1 S at 1.44 Å and 3 K (1 at 2.71, 1 at 2.98 and 1 at 3.13 Å)", "O3": "1 S at 1.45 Å, 1 V at 2.44 Å (S–O–V 142°) and 1 K at 2.80 Å", "O4": "2 V at 1.75 and 1.80 Å (151° apart)", "O5 and O6": "1 S at 1.52 to 1.53 Å, 1 V at 2.03 to 2.08 Å (S–O–V 95 to 97°) and 2 K at 2.86 to 3.07 Å"}, "shortest_distances_of_other_pairs_Å": {"V–S": 2.69, "V–V": 3.43, "K–S": 3.53}, "lowest_mixture_of_other_formulas": [{"formula": "K4V2O3(SO4)4", "space_group": "P-1", "share_of_atoms": 0.806, "formation_energy_eV_per_atom": -1.984, "structure_is_from": "the Materials Project"}, {"formula": "V2O5", "space_group": "P4/n", "share_of_atoms": 0.194, "formation_energy_eV_per_atom": -2.478, "structure_is_from": "our own calculations"}], "energy_above_that_mixture_meV_per_atom": -4}, "structure": {"cell": {"a": 5.437, "b": 8.322, "c": 11.09}, "sites": [["K", "4a", 0.0286, 0.1911, 0.1388], ["V", "4a", 0.034, 0.6545, 0.9382], ["S", "4a", 0.0343, 0.0509, 0.7892], ["O", "4a", 0.0103, 0.9897, 0.4935], ["O", "4a", 0.0124, 0.1484, 0.8964], ["O", "4a", 0.1138, 0.8869, 0.8105], ["O", "4a", 0.1639, 0.2895, 0.49], ["O", "4a", 0.2, 0.5576, 0.7852], ["O", "4a", 0.2111, 0.1268, 0.6984]], "relaxed_in": "r²SCAN", "before_relaxation": {"source": "a calculated one from the Materials Project", "space_group": "P2_12_12_1", "cell": {"a": 5.558, "b": 8.641, "c": 11.266}, "sites": [["K", "4a", 0.0271, 0.1895, 0.1403], ["V", "4a", 0.0322, 0.6543, 0.9374], ["S", "4a", 0.0333, 0.054, 0.7891], ["O", "4a", 0.0072, 0.9907, 0.494], ["O", "4a", 0.011, 0.1465, 0.8964], ["O", "4a", 0.108, 0.8941, 0.8079], ["O", "4a", 0.1743, 0.2835, 0.4911], ["O", "4a", 0.1977, 0.5642, 0.7858], ["O", "4a", 0.2086, 0.1297, 0.7]]}}, "notes_on_the_results": {"notes": ["Through its 6 O, V shares an edge with 1 S, and corners with 2 V (V–O–V 151°) and 1 S. Through its 4 O, S shares an edge with 1 V, and a corner with 1 V. That count leaves out K.", "The V₂O₅ in the mixture lies 12 meV per atom below a measured form, which is in space group Pmmn (COD 2020756).", "The relaxed crystal is itself among the listed phases, one from the Materials Project, and the Materials Project or the COD lists a sample in its space group.", "No moments survive from a start with parallel spins.", "The band gap is direct, at Γ. The valence bands are as high at the zone-boundary point k = (0.5, 0.5, 0), to within 0.01 eV. The conduction bands are as low at the zone-boundary point k = (0, 0.5, 0.5), to within 0.01 eV. Here k is in the reciprocal axes of the conventional cell."]}, "run_times": {"relaxation_and_ground_state": ["The learned potential PET-OMat, first guess at the structure, which DFT may not use (36 atoms): 11 s on 4 vCPUs (AMD EPYC).", "r²SCAN single point (36 atoms, 16 k-points, spin-polarised): 77 s on 4 vCPUs (AMD EPYC).", "r²SCAN single point (36 atoms, 90 k-points): 24 s on 16 vCPUs (AMD EPYC).", "r²SCAN relaxation (36 atoms, 16 k-points, 9 steps): 31 s on 16 vCPUs (AMD EPYC).", "r²SCAN single point with band energies, 2 runs (36 atoms, 24 k-points): 25 s (bands at 32 k-points) and 32 s (bands at 59 k-points) on 16 vCPUs (AMD EPYC).", "Together these used 36 vCPU-minutes."]}}